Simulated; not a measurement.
{"formula": "KTl2Sn2Br7", "space_group": "Imm2", "property": "band gap", "method": {"name": "HSE06, without phonons or spin–orbit coupling, but for the values that name the coupling", "program": "dft", "known_error": "In our tests on ten halides of Tl or Pb, HSE06 without spin–orbit coupling missed the measured gap by 0.3 eV on average, either way."}, "notes": ["The change that spin–orbit coupling makes to the gap is from HSE06 made self-consistent with it.", "If this is a halide perovskite, its gap with the coupling is far too narrow: in our tests by 0.5 eV with germanium, and in static cubic cells by 1.1 to 2.1 with tin and 1.5 with lead.", "Coordinates of k are in the reciprocal axes of the conventional cell."], "values": {"band_gap_eV": 2.26, "gap_type": "direct", "valence_top_at": "zone-boundary point k = (0.5, 0.5, 0.5)", "conduction_bottom_at": "zone-boundary point k = (0.5, 0.5, 0.5)", "least_direct_gap_eV": 2.26, "band_gap_with_spin_orbit_eV": 2.06, "least_direct_gap_with_spin_orbit_eV": 2.06}, "structure": {"cell": {"a": 5.756, "b": 24.38, "c": 6.418}, "sites": [["K", "2a", 0, 0, 0], ["Tl", "4d", 0, 0.2906, 0.512], ["Sn", "4d", 0, 0.387, 0.909], ["Br", "2b", 0, 0.5, 0.7916], ["Br", "4d", 0, 0.1135, 0.3517], ["Br", "4d", 0, 0.2662, 1.034], ["Br", "4d", 0, 0.4163, 0.3101]], "relaxed_in": "r²SCAN+rVV10", "starting_structure": "a calculated one from the Alexandria database"}, "ground_state": {"method": "r²SCAN+rVV10", "program": "dft", "energy_above_hull_meV_per_atom": 81, "band_gap_eV": 1.92, "band_gap_with_spin_orbit_eV": 1.73, "magnetic_order": "none"}, "notes_on_the_results": {"notes": ["The valence bands are as high at the zone-boundary point k = (0.5, 0, 0.5), to within 0.01 eV."]}, "run_times": {"this_property": ["HSE06 single point with band energies, 2 runs (12 atoms): 14 s (9 k-points, bands at 2 k-points) and 37 s (25 k-points, bands at 5 k-points) on 16 vCPUs (Intel Xeon).", "HSE06+SOC single point with band energies (12 atoms, 9 k-points, bands at 2 k-points): 93 s on 16 vCPUs (Intel Xeon).", "Together these used 38 vCPU-minutes."]}}